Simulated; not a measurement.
{"formula": "BaSnO3", "space_group": "Pm-3m", "property": "the elastic constants, and the bulk, shear and Young's moduli", "method": {"name": "small strains, starting from the crystal as relaxed in BEEF-vdW", "program": "VASP 6.6.1", "run_in": "BEEF-vdW", "as_run": ["VASP strained the relaxed crystal, in BEEF-vdW."], "in_general": "The cell is strained slightly along each independent direction, its atoms are relaxed, and the elastic constants are read from the stresses, in the ground state's own method and magnetic order. The moduli are Hill's means for a dense polycrystal at 0 K. They say how a perfect crystal gives at first, and nothing of when it yields or breaks. Our DFT code, VASP or ABINIT gives the forces and stresses, and our own scripts fit the constants to them. Outside our DFT code they also relax the atoms, and they correct VASP's stress for its cutoff."}, "notes": ["VASP strained the relaxed crystal, in BEEF-vdW."], "structure": {"cell": {"a": 4.188}, "sites": [["Ba", "1a", 0, 0, 0], ["Sn", "1b", 0.5, 0.5, 0.5], ["O", "3c", 0, 0.5, 0.5]], "relaxed_in": "BEEF-vdW", "starting_structure": "a measured one from the Crystallography Open Database"}, "values": {"bulk_modulus_in_GPa": 130, "shear_modulus_in_GPa": 89, "Young's_modulus_in_GPa": 218}, "notes_on_the_results": {"notes": ["Elastic constants in GPa (atoms relaxed under strains of about 1%): C₁₁ = 244, C₁₂ = 73.1, C₄₄ = 92.0.", "A polycrystal, by Hill's mean: bulk modulus 130 GPa, shear modulus 89.4 GPa, Young's modulus 218 GPa, Poisson's ratio 0.22."]}, "run_times": {"this_calculation": ["The learned potential PET-OMat, finite-difference Hessian to precondition DFT's relaxation, 2 runs (5 atoms): 1 s each on 4 vCPUs (AMD EPYC).", "VASP, BEEF-vdW relaxation in a fixed cell for the elastic constants, 2 runs (5 atoms, 16×16×16 k-mesh, 1 step): 3.2 to 3.3 min each on 16 vCPUs (AMD EPYC).", "Together these used 1.8 vCPU-hours."]}}